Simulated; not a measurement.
{"formula": "Ta2AlC", "space_group": "P6_3/mmc", "property": "relaxed structure and ground state", "method": {"name": "vdW-DF2", "program": "VASP 6.6.1", "in_general": "The crystal is relaxed with density functional theory in VASP, a plane-wave PAW code, using vdW-DF2, a nonlocal van der Waals functional, with spin. DFT starts from a learned potential's guess (PET-MAD or PET-OMat) where that lies near the starting structure, and from the starting structure too where the guess goes far. A few collinear magnetic orders are tried wherever a moment survives, and the relaxation keeps the starting symmetry unless such an order lowers it. All this is at 0 K, for perfectly ordered crystals, without zero-point energy, spin–orbit coupling or a Hubbard U. VASP gives the energies, forces and stresses, and our own optimiser moves the atoms and the cell, with the stress corrected for the finite cutoff."}, "values": {"volume_Å3_per_atom": 15.1, "density_g_per_cm3": 11.02, "formation_energy_eV_per_atom": -0.424, "band_gap_eV": 0.0, "magnetic_order": "none"}, "structure": {"cell": {"a": 3.147, "c": 14.081}, "sites": [["Ta", "4f", "1/3", "2/3", 0.5912], ["Al", "2c", "1/3", "2/3", 0.25], ["C", "2a", 0, 0, 0]], "relaxed_in": "vdW-DF2", "starting_structure": "a calculated one from the Materials Project", "before_relaxation": {"space_group": "P6_3/mmc", "cell": {"a": 3.08, "c": 13.933}, "sites": [["Ta", "4f", "1/3", "2/3", 0.5899], ["Al", "2c", "1/3", "2/3", 0.25], ["C", "2a", 0, 0, 0]]}}, "notes_on_the_results": {"notes": ["Relaxed Ta₂AlC: space group P6_3/mmc, 8 atoms in the primitive cell, 15.10 Å³ per atom, 11.02 g/cm³", "Neighbours: Ta has 3 C at 2.23 Å, 3 Al at 2.88 Å and 9 Ta at 3.15 Å. Al has 6 Ta at 2.88 Å and 6 Al at 3.15 Å [anticuboctahedron]. C has 6 Ta at 2.23 Å [CTa₆ octahedron].", "Formation energy: −0.424 eV per atom, from bcc Ta (space group Im-3m), fcc Al (space group Fm-3m) and graphite (space group P6_3/mmc).", "Magnetism: no moments. No lower state came from starting with parallel spins.", "Band gap (vdW-DF2): none, so it is a metal. The density of states at the Fermi level, averaged over about 0.1 eV, is 0.37 per eV per atom."]}, "run_times": {"this_calculation": ["VASP, vdW-DF2 single point, 4 runs (8 atoms): from 22 s (300 k-points, light settings) to 68 s (300 k-points, spin-polarised, light settings) on 16 vCPUs, summing to 2.9 min.", "The learned potential PET-OMat, finite-difference Hessian to precondition DFT's relaxation, 2 runs (8 atoms): 6 to 9 s each on 4 vCPUs.", "VASP, vdW-DF2 relaxation, 2 runs (8 atoms, 4 steps): 2.1 min (200 k-points) and 2.9 min (507 k-points) on 16 vCPUs (AMD EPYC).", "VASP, vdW-DF2 single point with band energies (8 atoms, 441 k-points, bands at 114 k-points): 85 s on 16 vCPUs (AMD EPYC).", "Together these used 2.5 vCPU-hours."]}}